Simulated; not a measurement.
{"formula": "Ba2CrNbO6", "space_group": "P6_3/mmc", "property": "band gap", "method": {"name": "HSE06, without phonons or spin–orbit coupling", "program": "dft", "known_error": "In our tests on 44 magnetic insulators of 3d metals, HSE06 missed the measured gap, mostly an edge of absorption, by 0.7 eV on average, and was usually too wide."}, "notes": ["Whether the gap is direct is judged in the zone of the magnetic cell, which is twice as large as the crystal's primitive cell and folds its bands.", "Excitations within a partly filled d shell can absorb light far below this gap.", "The remaining notes are on the crystal's structure and ground state.", "r²SCAN+U can choose the wrong magnetic order, or give one to a crystal that really has none."], "structure": {"cell": {"a": 5.749, "c": 18.842}, "sites": [["Ba", "2a", 0, 0, 0], ["Ba", "2c", "1/3", "2/3", 0.25], ["Ba", "4f", "1/3", "2/3", 0.6409], ["Cr", "4e", 0, 0, 0.183], ["Nb", "4f", "1/3", "2/3", 0.0644], ["O", "6g", 0.5, 0, 0], ["O", "6h", 0.8496, 0.6992, 0.25], ["O", "12k", 0.1696, 0.3392, 0.1212]], "relaxed_in": "r²SCAN+U (U = 1 eV on Cr)", "starting_structure": "a calculated one from the Materials Project"}, "values": {"band_gap_eV": 3.25, "gap_type": "indirect", "least_direct_gap_eV": 3.3, "sizes_of_the_largest_moments_within_atomic_spheres_μB": {"Cr": 2.38}}, "ground_state": {"method": "r²SCAN+U", "program": "dft", "energy_above_hull_meV_per_atom": 0, "band_gap_eV": 2.15, "magnetic_order": "antiferromagnetic"}, "run_times": {"this_property": ["HSE06 single point with band energies (80 atoms, 6 k-points, bands at 3 k-points, spin-polarised): 1.8 min on 32 vCPUs (AMD EPYC)."]}}